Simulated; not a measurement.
{"formula": "NiGaGe", "space_group": "F-43m", "property": "surface energy and work function", "of": {"face": "(1 1 0)", "termination": "NiGaGe, with NiGaGe at 1.99 Å beneath it as cut"}, "method": {"name": "r²SCAN on a slab", "program": "dft", "known_error": "In our r²SCAN tests, work functions were 0.2 eV too low on average and up to 0.7 (37 faces of 16 crystals), and five elements' mean surface energies within 21% of measurement; compounds' are untested."}, "notes": ["The slab has no spin, so any moment that Ni would take up at the face is left out.", "The surface stress is rough: in our test on one face of a metal, it went from 0.8 to 1.9 N/m with the mesh and the thickness.", "The cut breaks 17.9 Ga–Ge (2.81 Å), 8.9 Ni–Ga (2.44 Å) and 8.9 Ni–Ge (2.44 Å) bonds per nm², for the two new faces together.", "The slab is bare and stoichiometric. A learned potential (PET-OMat) chose its cut and starting positions, from which r²SCAN relaxed it. A reconstruction may have been missed, and no other thickness was tried."], "values": {"surface_energy_J_per_m2": 1.23, "work_function_eV": 4.75, "tensile_surface_stress_averaged_over_directions_N_per_m": 1.9, "outer_atoms_move_out_from_slab_middle_A": {"Ni": -0.03, "Ga": 0.02, "Ge": 0.01}}, "structure": {"cell": {"a": 5.624}, "sites": [["Ni", "4a", 0, 0, 0], ["Ga", "4c", 0.25, 0.25, 0.25], ["Ge", "4d", 0.75, 0.75, 0.75]], "relaxed_in": "r²SCAN", "starting_structure": "a calculated one from the Open Quantum Materials Database", "slab": {"atoms": 24, "thickness_A": 15.9, "surface_cell": {"a": 3.98, "b": 5.62, "gamma": 90.0}}}, "ground_state": {"method": "r²SCAN", "program": "dft", "energy_above_hull_meV_per_atom": 30, "magnetic_order": "none"}, "notes_on_the_results": {"notes": ["Another cut of this face gives 1.28 J/m²."]}, "run_times": {"this_property": ["The learned potential PET-OMat, first guess at the structure, which DFT may not use (3 atoms): 7 s on 4 vCPUs (Intel Xeon).", "The learned potential PET-OMat, screening and relaxations of candidate slabs, 3 runs (at most 112 atoms): from 25 s (1 face) to 1.8 min (7 faces) on 16 vCPUs (AMD EPYC), summing to 2.7 min.", "r²SCAN relaxation in a fixed cell, 3 runs (cell with vacuum): from 61 s (15 atoms, 100 k-points, 5 steps) to 86 s (36 atoms, 49 k-points, 4 steps) on 4 vCPUs, summing to 3.7 min.", "r²SCAN relaxation in a fixed cell, 2 runs (cell with vacuum, 4 steps): 44 s (18 atoms, 100 k-points) and 92 s (48 atoms, 40 k-points) on 16 vCPUs (Intel Xeon).", "r²SCAN single point, 7 runs: from 18 s (3 atoms, 3,920 k-points) to 2.2 min (36 atoms, 100 k-points, cell with vacuum) on 4 vCPUs, summing to 8.5 min.", "r²SCAN single point, 3 runs: from 37 s (6 atoms, 2,310 k-points) to 3.0 min (48 atoms, 70 k-points, cell with vacuum) on 16 vCPUs (Intel Xeon), summing to 4.2 min.", "Together these used 3.3 vCPU-hours.", "These runs were for 5 cuts of its faces together."]}}